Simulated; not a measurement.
{"formula": "BaYZn2Ge2", "space_group": "P-3m1", "property": "plasma frequency and Fermi velocity", "method": {"name": "r²SCAN", "program": "The DFT code and BoltzTraP2 26.3.1", "known_error": "In our tests on 28 metals, its plasma frequencies missed the measured ones by 13% in the median and were mostly too high, most of all in the magnets Fe and FeSn, at 1.7 and 2.6 times the measured."}, "notes": ["BoltzTraP2 interpolated the bands from 198 irreducible k-points. The sums over the Fermi surface are at 300 K, without spin–orbit coupling. The plasma frequency is Drude's, unscreened. All electrons are taken to have one mean free path λ, which isn't calculated. Correlations that make electrons heavier are left out."], "structure": {"cell": {"a": 4.252, "c": 9.051}, "sites": [["Ba", "1a", 0, 0, 0], ["Y", "1b", 0, 0, 0.5], ["Zn", "2d", "1/3", "2/3", 0.2876], ["Ge", "2d", "1/3", "2/3", 0.7189]], "relaxed_in": "r²SCAN", "starting_structure": "a calculated one from the Alexandria database"}, "values": {"plasma_frequency_eV": 3.14, "rms_fermi_velocity_1e5_m_per_s": 3.78, "resistivity_times_mean_free_path_1e-16_ohm_m2": 20.7, "lowest_plasma_frequency_eV": 1.78, "highest_plasma_frequency_eV": 3.63, "resistivity_times_mean_free_path_along_best_axis_1e-16_ohm_m2": 16.2, "resistivity_times_mean_free_path_along_worst_axis_1e-16_ohm_m2": 45.9}, "ground_state": {"method": "r²SCAN", "program": "dft", "energy_above_hull_meV_per_atom": 27, "magnetic_order": "none"}, "notes_on_the_results": {"notes": ["The plasma frequency is 3.63 eV in the ab plane and 1.78 along c, with a root mean square of 3.14. On their own k-mesh, these sums have 0.62 states per eV and atom at the Fermi level.", "The resistivity times λ is 16.2 × 10⁻¹⁶ Ω m² in the ab plane and 45.9 along c, with a harmonic mean of 20.7."]}, "run_times": {"this_property": ["r²SCAN single point with band energies, 2 runs (6 atoms, 405 k-points): 16 s (bands at 68 k-points) and 18 s (bands at 198 k-points) on 4 vCPUs (Intel Xeon).", "r²SCAN single point with band energies (6 atoms, 405 k-points, bands at 320 k-points): 5 s on 16 vCPUs (AMD EPYC).", "BoltzTraP2, band interpolation and Boltzmann transport, 2 runs (6 atoms, 4 bands): 4 s (68 irreducible k-points) and 4 s (198 irreducible k-points) on 4 vCPUs (AMD EPYC).", "Together these used 4.1 vCPU-minutes."]}}